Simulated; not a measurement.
{"formula": "Sc4O4Se3", "space_group": "Amm2", "property": "band gap under pressure", "method": {"name": "r²SCAN, from cells of slightly less and more volume with the shape and atoms relaxed, at 0 K", "program": "dft", "known_error": "In our tests of r²SCAN on nine mostly stiff crystals without moments, the gap's dE/d ln V was on average 1.0 eV from the measured one and its dE/dP 7 meV per GPa, though a soft crystal's error per GPa can be many times that."}, "caution": "Some of these results are doubtful; see the notes after them.", "structure": {"cell": {"a": 8.048, "b": 3.58, "c": 11.667}, "sites": [["Sc", "2a", 0, 0, 0.0093], ["Sc", "2b", 0.5, 0, 0], ["Sc", "4c", 0.2411, 0, 0.3462], ["O", "2a", 0, 0, 0.4236], ["O", "2b", 0.5, 0, 0.4063], ["O", "4c", 0.246, 0, 0.9388], ["Se", "2a", 0, 0, 0.6968], ["Se", "4c", 0.3492, 0, 0.6712]], "relaxed_in": "r²SCAN", "starting_structure": "a calculated one, made by putting other elements into a structure from the Materials Project or the Crystallography Open Database and relaxing it with the learned potential PET-OMat"}, "values": {"gap_slope_with_pressure_meV_per_GPa": 13.3, "gap_slope_with_log_volume_eV": -1.4, "least_direct_gap_slope_with_log_volume_eV": -1.34, "hydrostatic_bulk_modulus_GPa": 106}, "ground_state": {"method": "r²SCAN", "program": "dft", "energy_above_hull_meV_per_atom": 49, "band_gap_eV": 0.9, "magnetic_order": "none"}, "notes_on_the_results": {"notes": ["With 2% less and more volume (steps of 0.02 in ln V), and the shape and atoms relaxed, the pressure changes by +2.22 and −2.01 GPa, which is a bulk modulus of 106 GPa. Each 1% of volume changes a by 0.30%, b by 0.25% and c by 0.44%.", "The r²SCAN gap changes by +28 meV when squeezed and by −28 meV when stretched, so dE/d ln V is −1.40 eV and dE/dP is 13.3 meV per GPa.", "The least direct gap changes by +27 meV when squeezed and by −27 meV when stretched, so its dE/d ln V is −1.34 eV and its dE/dP is 12.7 meV per GPa.", "Its elastic constants didn't settle whether the structure is mechanically stable, and these results are for it with its symmetry kept.", "The remaining notes are on the crystal's structure and ground state.", "At its size, the gap in r²SCAN is typically 20 to 40% too narrow, by our tests, and can be under half the real one."]}, "run_times": {"this_property": ["r²SCAN relaxation in a fixed cell, 6 runs (11 atoms, 288 k-points): from 16 s (1 step) to 36 s (5 steps) on 16 vCPUs (AMD EPYC), summing to 2.6 min.", "r²SCAN single point with band energies, 3 runs (11 atoms, 144 k-points, bands at 51 k-points): 19 to 22 s each on 4 vCPUs (AMD EPYC), summing to 62 s.", "Together these used 45 vCPU-minutes."]}}